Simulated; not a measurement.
{"material": "amorphous Zr₅₃Si₄₇ oxide", "nominal_atomic_percent": {"O": 66.67, "Si": 15.67, "Zr": 17.67}, "how_its_cells_were_made": "The learned potential PET-MAD-S 1.6 cooled 6 melts of about 102 atoms (starting temperature 4000 to 4300 K) at 88 to 95 K/ps, with its pressure corrected to DFT's, to 45% of their starting temperature, and then to 300 K in a few ps. VASP, in r²SCAN+rVV10 without spin, then relaxed each glass's atoms and volume at 0 K. Springs kept the hot anions from pairing. So fast a quench leaves more disorder than a real glass has, and the composition may really crystallise or unmix.", "cell": "Number 5 of 6. One cell's values scatter about the glass's.", "atoms_in_the_cell": {"O": 68, "Si": 16, "Zr": 18}, "structure": {"method": "A learned potential's quench, last relaxed in r²SCAN+rVV10 by our DFT code.", "cubic_cell_side_angstrom": 11.301, "positions_angstrom": {"O": [[0.54, 3.46, 9.02], [7.42, 3.0, 1.25], [4.62, 10.76, 4.56], [10.98, 1.63, 0.41], [9.02, 2.88, 10.16], [4.03, 10.71, 2.15], [6.0, 6.69, 10.64], [2.34, 1.69, 4.87], [10.61, 6.08, 4.53], [6.15, 8.77, 4.7], [4.31, 1.03, 11.27], [4.28, 4.02, 4.0], [1.45, 8.43, 7.48], [3.17, 1.79, 2.32], [9.56, 6.22, 10.46], [0.18, 6.1, 8.33], [1.92, 9.93, 5.22], [9.52, 4.11, 2.47], [9.5, 4.58, 8.21], [3.77, 7.99, 8.83], [6.18, 6.01, 5.58], [10.6, 6.98, 1.42], [0.26, 10.54, 7.3], [7.51, 6.92, 8.44], [0.88, 3.16, 2.22], [1.78, 5.73, 1.68], [1.92, 2.97, 11.12], [10.59, 0.03, 9.51], [3.0, 2.48, 8.82], [7.33, 3.73, 3.92], [10.25, 9.97, 2.87], [7.34, 4.64, 9.75], [0.28, 4.27, 6.6], [5.68, 1.51, 8.75], [8.81, 0.2, 0.29], [2.98, 5.8, 6.72], [2.35, 10.78, 9.56], [8.89, 1.65, 3.26], [6.66, 0.83, 6.38], [8.71, 8.05, 4.38], [3.78, 7.32, 0.57], [7.94, 10.81, 9.03], [6.5, 10.69, 1.09], [5.38, 5.35, 1.55], [9.79, 3.57, 4.95], [5.6, 9.54, 9.9], [1.17, 11.3, 2.65], [7.36, 10.84, 3.45], [8.14, 6.02, 1.16], [11.25, 10.34, 0.41], [10.01, 8.88, 8.56], [2.52, 5.08, 9.57], [9.22, 6.87, 6.53], [8.64, 8.5, 0.05], [1.23, 7.93, 10.14], [5.28, 3.06, 6.62], [8.02, 9.65, 6.36], [1.33, 8.81, 2.01], [4.43, 10.54, 7.77], [10.96, 8.65, 5.48], [5.79, 8.58, 7.29], [9.66, 0.19, 5.8], [1.0, 4.49, 4.18], [5.32, 5.47, 8.27], [10.92, 4.27, 0.41], [5.62, 1.65, 2.25], [7.7, 2.81, 7.71], [5.93, 8.01, 1.77]], "Si": [[0.56, 2.93, 0.66], [9.21, 7.07, 0.54], [6.45, 5.97, 9.28], [10.36, 0.29, 11.09], [6.29, 2.05, 7.37], [0.33, 10.08, 2.04], [2.08, 3.53, 9.61], [0.89, 9.41, 6.31], [4.3, 0.92, 1.55], [5.3, 6.82, 0.83], [4.85, 9.11, 8.53], [11.13, 4.54, 8.11], [8.35, 3.61, 8.92], [8.85, 3.22, 3.67], [11.03, 4.56, 5.15], [9.95, 7.42, 5.19]], "Zr": [[5.74, 9.67, 2.87], [5.82, 3.79, 2.67], [9.37, 10.7, 7.66], [7.39, 9.95, 10.7], [1.85, 7.44, 0.69], [7.61, 0.99, 1.83], [0.04, 5.24, 2.32], [8.77, 4.23, 0.43], [7.18, 7.6, 6.07], [9.03, 10.28, 4.45], [9.58, 7.0, 8.63], [2.35, 6.71, 8.36], [4.76, 4.94, 6.4], [3.91, 0.8, 9.34], [0.79, 9.75, 9.24], [2.48, 3.14, 3.62], [5.8, 10.39, 6.1], [2.68, 11.27, 3.95]]}}, "density": {"method": "The volume that VASP's r²SCAN+rVV10 gave after the learned potential's quench.", "known_error": "It was 4% from the measured density (root mean square) in 45 oxide glasses and dense films.", "g_per_cm3": 3.66}, "thermal_conductivity": {"method": "Calculated by the harmonic theory of Allen and Feldman, in r²SCAN+rVV10 without spin, by our plane-wave PAW DFT code. That relaxed the cell's atoms again at its volume, to 0.003 eV/Å, and found its force constants by perturbation theory, at 500 eV and Γ. They were interpolated to 4×4×4 wavevectors, with the long-ranged forces of the Born charges. A mode's diffusivity sums its couplings to the others by the heat flux, and we gave that sum's delta function a Gaussian's standard deviation of 1.2 meV, which is four spacings of the lower half of the modes. The modes have Bose–Einstein statistics, and the structure is frozen at every temperature. Anharmonicity, the long free paths of sound waves, any electrons' heat and a film's interfaces are left out.", "known_error": "It usually reads low, and it failed its check on films. For about 55 bulk oxide glasses at room temperature, it gave a median 0.8 of the measured value, and 0.65 to 1.1 for eight in ten. About a quarter of those were measured as diffusivities, which we multiplied by our own heat capacities. For 19 oxide and nitride films the median was 0.8 too, but that range was 0.5 to 1.6, and it predicted the changes between one laboratory's films no better than assuming none. In–Zn and In–Ga–Zn oxides read 0.45 to 0.75, and no oxide of Hf or Zr could be checked. Other temperatures are nearly unchecked, and the cold values can be much lower still, as Si₃N₄'s was at 100 K.", "cautions": ["Some of these results are doubtful; see the notes after them."], "at_300_k_w_per_m_k": 0.732, "along_x_y_and_z_at_300_k_w_per_m_k": [0.792, 0.717, 0.687], "by_temperature_w_per_m_k": {"100 K": 0.39, "150 K": 0.524, "200 K": 0.616, "250 K": 0.682, "300 K": 0.732, "400 K": 0.799, "500 K": 0.84, "600 K": 0.866}, "notes_on_the_results": {"cautions": ["In this cell, some interpolated modes away from Γ are imaginary, and are left out."]}}, "dielectric_response": {"method": "Perturbation theory in r²SCAN+rVV10 by our DFT code, on a shifted 2×2×2 mesh, with the ions' part from the harmonic modes at Γ. One soft mode can dominate that part in a cell.", "known_error": "These weren't themselves checked against measurements. In 356 oxide cells both constants were a median 2% above those of a method in VASP, whose static constant erred by about 25% against measured oxides. That one was 1.6 to 1.8 times too high for five of nine films with much La or Zr, and only 0.4 to 0.6 of the four highest measured constants, those of Nb₂O₅, SrTa₂O₆, LaLuO₃ and a bismuth borate.", "electronic_dielectric_constant": 3.18, "static_dielectric_constant": 10.3, "mean_born_charges_e": {"O": -2.06, "Si": 3.52, "Zr": 4.65}}, "run_times": ["r²SCAN+rVV10 relaxation, perturbation theory with a field and Allen–Feldman sums in our DFT code (102 atoms): 661 s on 16 vCPUs (AMD EPYC)."]}